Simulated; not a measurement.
{"formula": "Ag3RhF6", "space_group": "C2/m", "property": "point defect", "of": {"defect": "Rh vacancy"}, "method": {"name": "r²SCAN supercell at one k-point, searched from several starting structures in PBEsol, corrected for its size, and set against HSE06's band edges", "program": "VASP 6.6.1, with our DFT code for the band edges and the permittivity, and pydefect 0.10.1 for the correction"}, "notes": ["Charges from +1 to −3 were calculated, in a supercell of 60 atoms whose images lie 9.7 Å apart. There, at one mean-value k-point, away from Γ, VASP relaxed 22 defect structures with PBEsol, and then, with r²SCAN, the best at each charge that the defect held. A relaxation stops, often at its first step in the second functional, once it is predicted to gain under 4 meV more in the first or 8 meV in the second, and that gain is counted. One that runs out of steps may have up to 50 meV left. The size correction (after Kumagai and Oba) uses a static permittivity of 6.8 to 11.2 by axis.", "Only the nearest neighbours are listed, so longer bonds may be left out.", "The remaining notes are on the crystal's structure and ground state.", "r²SCAN puts Cu's and Ag's filled d levels too high, so such a compound's gap is typically 1 to 2 eV too narrow, and can close."], "caution": "Some of these results are doubtful; see the notes after them.", "values": {"stable_charges": null, "transition_levels": null, "formation_energy_with_fermi_level_at_valence_band_top_eV": null, "formation_energy_with_fermi_level_in_mid_gap_eV": null}, "structure": {"cell": {"a": 9.746, "b": 5.559, "c": 6.318, "beta": 126.3}, "sites": [["Ag", "2a", 0, 0, 0], ["Ag", "4i", 0.3005, 0, 0.8139], ["Rh", "2d", 0, 0.5, 0.5], ["F", "4i", 0.2717, 0, 0.4261], ["F", "8j", 0.0796, 0.2585, 0.7804]], "relaxed_in": "r²SCAN", "starting_structure": "a calculated one from the Alexandria database"}, "ground_state": {"method": "r²SCAN", "program": "our DFT code", "energy_above_hull_meV_per_atom": 0, "magnetic_order": "none"}, "notes_on_the_results": {"notes": ["The band edges are HSE06's, by our DFT code, 2.7 eV apart. Aligned by the mean electrostatic potential, HSE06's valence-band top lies 1.10 eV below r²SCAN's, and its conduction-band bottom 0.43 eV above r²SCAN's, whose gap is 1.15 eV with the supercell's settings. Unless it is said below, a deep level stays put while those edges move, so its depth changes by that edge's shift.", "The defect's levels aren't settled, since at a charge of +1, −1 and −3 the whole cell rearranged. Started from the same rearrangement, the perfect supercell falls by 0.54 eV in PBEsol, so at the search's rough settings the crystal itself isn't stable.", "The study goes on without counting those runs of the defect, so none of the numbers below is settled. That leaves no calculated state at a charge of −3, though one there may be stable. It may lie far lower, so any formation energy below may be far too high, and any charge beyond those that were calculated is a guess. Started from the distortion around one of the defect's states, the perfect supercell falls by 0.54 eV in PBEsol, and each state's energy may hold a gain of that kind. As the Fermi level rises through the gap, the defect's charge goes from 0 to −1, then −2. (0/−1) isn't settled: at a charge of 0, not every starting structure settled in the search for a distortion that traps its hole. (−1/−2) lies 0.70 eV above the valence-band top and 1.98 eV below the conduction-band bottom. It isn't known whether the defect can turn positive. At a charge of −1 and −2 the hole has a wide orbital made of the band's own states, so that hole's energy is counted from the valence-band top, and moves with it from r²SCAN to HSE06.", "At a charge of −2, with one unpaired electron and 54% of the atoms' spin on three Ag and four Rh, one Ag atom nearby moves 1.2 Å towards the site, and then has 5 F at 2.22 to 2.61 Å, while 3 other Ag atoms move 0.9 to 1.1 Å towards the site. At a charge of −1, one Ag atom nearby moves 1.4 Å towards the site, and then has 5 F at 2.18 to 2.55 Å, while 2 other Ag atoms move 0.9 to 1.3 Å towards the site.", "Formation energy, not settled: 2.33 eV with the Fermi level in mid-gap (4.06 eV or less at the valence-band top and −0.35 eV at the conduction-band bottom), under the conditions of growth that favour the defect most, with a chemical potential, counted from the element at 0 K, of −2.34 eV for Rh, in equilibrium with solid Ag₆RhF₁₂ from Alexandria. Under the conditions that favour it least, it costs 2.17 eV more. Where the energy is below zero, the defect would form until it had moved the Fermi level.", "At a charge of −1 the defect can capture an electron from the conduction-band bottom, which frees 1.98 eV. Its luminescence isn't settled, since with the atoms held the charge of −2 came out below its relaxed state, so these numbers are only for information. The relaxation is −0.15 eV within the cell, and 0.03 eV with the correction for its size, which would put the emission's peak at 1.95 eV.", "At a charge of +1, 0, −1 and −3 at least one starting structure didn't settle, or rearranged the whole cell, and is left out. At a charge of −1 or above, the vacancy's holes can bond the anions around it in many ways. So further starting structures brought those anions together, or moved one towards the empty site. The most promising new structures, if any, were also relaxed in r²SCAN, and count where it finds them clearly lower. A still lower one isn't ruled out. This method has missed carriers that trap themselves on low-spin Co in its oxides, so it may miss one on Rh here, and a level near a band edge may in truth be deeper.", "These further numbers aren't settled. A state at a charge of −3 isn't counted, since the whole cell rearranged. If it is counted, then by r²SCAN's own states, at +1, −1, −2 and −3, (+1/−1) lies 0.01 eV above the valence-band top, and (−2/−3) lies 1.00 eV above the valence-band top. A carrier in a wide orbital is counted from its band edge there, and moves with it from r²SCAN to HSE06. The energy of so spread a hole depends on the cell. At its one k-point, the perfect crystal's highest filled level lies 0.08 eV below the valence-band top. A rearranged cell's energy may include the 0.54 eV that the perfect supercell gains too. The formation energy in mid-gap is then 1.99 eV, under the conditions of growth that favour the defect most. With a calculated band mass of 3.9 free-electron masses, a hydrogen-like model would bind the hole at a charge of 0 by roughly 0.7 eV, though it doesn't hold for so tight an orbit.", "Another form of this crystal is 3 meV per atom lower, so this one may be unstable to a distortion that this supercell can't hold."], "on_the_method": {"known_error": "This sort of defect wasn't checked systematically, but donors' levels deeper than 0.1 eV were 0.4 eV from measured ones on average, and anion vacancies' 0.6 eV; formation energies were 0.5 eV off for Schottky and Frenkel pairs, nearly all in halides, and a like calculation of neutral oxygen vacancies was 0.8 eV off."}}, "run_times": {"this_property": ["Our DFT code, r²SCAN single point (10 atoms, 4×4×4 k-mesh): 10 s on 4 vCPUs (AMD EPYC).", "Our DFT code, HSE06 single point with band energies (10 atoms, 5×5×5 k-mesh, bands at 1 k-point): 44 s on 16 vCPUs (AMD EPYC).", "Our DFT code, r²SCAN single point with band energies (10 atoms, 144 k-points, bands at 4 k-points): 12 s on 4 vCPUs (AMD EPYC).", "Our DFT code, r²SCAN DFPT Γ-point phonons, permittivity and Born charges with their ground state (10 atoms, 180 k-points, further k-points of its own for the field's response): 62 s on 16 vCPUs (AMD EPYC).", "pydefect, finite-size charge corrections, 27 runs: 2 to 4 s each on 4 vCPUs, summing to 64 s.", "Its runs, timed or not, include those on the perfect crystal, and any on an element, but not those behind its hull of competing phases."]}}